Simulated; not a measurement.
{"formula": "C12H10B2N2O2", "space_group": "P2_1/c", "property": "effective masses", "method": {"name": "r²SCAN+rVV10 without spin–orbit coupling or phonons, as the bare bands' conductivity masses, averaged over each edge's carriers at 300 K", "program": "The DFT code and BoltzTraP2 26.3.1", "known_error": "We have no test on crystals of molecules or on bands as narrow as its electrons', whose masses depend strongly on the functional, and whose real carriers often hop as small polarons."}, "notes": ["A carrier's mass is the harmonic mean over directions.", "The distance to the next band is the least at one k-point, among the states within 0.1 eV of the edge.", "Values are capped at 50 mₑ. A heavier mass is only rough, and the interpolation's noise can make it far too light.", "Coordinates of k are in the reciprocal axes of the conventional cell.", "The remaining notes are on the crystal's structure and ground state.", "In a crystal of molecules, the gap in r²SCAN+rVV10 was typically 35 to 45% narrower than by G₀W₀ in our tests."], "structure": {"cell": {"a": 9.035, "b": 6.368, "c": 10.691, "beta": 119.92}, "sites": [["C", "4e", 0.1211, 0.1903, 0.4252], ["C", "4e", 0.139, 0.2218, 0.3043], ["C", "4e", 0.1969, 0.0186, 0.5166], ["C", "4e", 0.2328, 0.0827, 0.2698], ["C", "4e", 0.2874, 0.6188, 0.9806], ["C", "4e", 0.3061, 0.5893, 0.8594], ["H", "4e", 0.0459, 0.1993, 0.9475], ["H", "4e", 0.0777, 0.1432, 0.7361], ["H", "4e", 0.1837, 0.5079, 0.1106], ["H", "4e", 0.248, 0.1066, 0.1764], ["H", "4e", 0.434, 0.7363, 0.277], ["B", "4e", 0.4443, 0.6117, 0.4754], ["O", "4e", 0.37, 0.7017, 0.5522], ["N", "4e", 0.4027, 0.7446, 0.3553]], "relaxed_in": "r²SCAN+rVV10", "starting_structure": "a measured one from the Crystallography Open Database"}, "values": {"electron_mass_mₑ": 3.6, "electron_masses_by_direction_mₑ": {"along b": 1.5, "at 6° from the normal to the bc plane": 10, "at 6° from c": 15}, "electron_density_of_states_mass_mₑ": 6.3, "effective_density_of_conduction_states_at_300_K_per_cm3": 3.9e+20, "conduction_bottom_at": "zone-boundary point k = (0.5, 0, 0)", "distance_to_the_next_conduction_band_eV": 0.0, "hole_mass_mₑ": 2.4, "hole_masses_by_direction_mₑ": {"along b": 1.1, "at 7° from the normal to the bc plane": 2.9, "at 7° from c": "over 50"}, "hole_density_of_states_mass_mₑ": 5.2, "effective_density_of_valence_states_at_300_K_per_cm3": 3e+20, "valence_top_at": "near k = (0.29, 0, −0.63)", "distance_to_the_next_valence_band_eV": 0.0}, "ground_state": {"method": "r²SCAN+rVV10", "program": "dft", "energy_above_hull_meV_per_atom": 258, "magnetic_order": "none"}, "notes_on_the_results": {"notes": ["The valence band comes within 0.02 eV of its top at the zone-boundary point k = (0.5, 0, 0) too.", "Holes, whose edge lies at a point near k = (0.29, 0, −0.63): 1.12 mₑ along b, 2.90 at 7° from the normal to the bc plane and 170 at 7° from c, with a harmonic mean of 2.42. Their band comes within 0.02 eV of that edge at the zone-boundary point k = (0.5, 0, 0), where the gap counts as direct. Their density-of-states mass, with all bands and valleys, is 5.23 mₑ. At the edge's own wavevector, the next band lies 0.19 eV lower. Among the states within 0.1 eV of the edge, that vertical distance falls to zero."]}, "run_times": {"this_property": ["r²SCAN+rVV10 single point with band energies, 7 runs (56 atoms, 24 k-points): from 12 s (bands at 2 k-points) to 84 s (bands at 320 k-points) on 16 vCPUs (Intel Xeon), summing to 5.3 min.", "BoltzTraP2, band interpolation and Boltzmann transport (56 atoms, 7 bands, 527 irreducible k-points): 12 s on 4 vCPUs (Intel Xeon).", "Together these used 85 vCPU-minutes."]}}